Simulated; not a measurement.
{"formula": "Al4CO4", "space_group": "Cmc2_1", "property": "effective masses", "method": {"name": "r²SCAN without spin–orbit coupling or phonons, as the bare bands' conductivity masses, averaged over each edge's carriers at 300 K", "program": "The DFT code and BoltzTraP2 26.3.1"}, "notes": ["A carrier's mass is the harmonic mean over directions.", "The distance to the next band is the least at one k-point, among the states within 0.1 eV of the edge.", "Coordinates of k are in the reciprocal axes of the conventional cell.", "The remaining notes are on the crystal's structure and ground state.", "The gap in r²SCAN is typically 20 to 30% too narrow, by our tests."], "caution": "Some of these results are doubtful; see the notes after them.", "structure": {"cell": {"a": 5.737, "b": 8.538, "c": 9.095}, "sites": [["Al", "4a", 0, 0.0619, 0], ["Al", "4a", 0, 0.3986, 0.0804], ["Al", "8b", 0.2288, 0.3359, 0.7904], ["C", "4a", 0, 0.1952, 0.1747], ["O", "4a", 0, 0.1952, 0.8448], ["O", "4a", 0, 0.4419, 0.7008], ["O", "8b", 0.2449, 0.0652, 0.4661]], "relaxed_in": "r²SCAN", "starting_structure": "a measured one from the Crystallography Open Database"}, "values": {"electron_mass_mₑ": 0.4, "electron_masses_by_direction_mₑ": {"along c": 0.4, "along a": 0.4, "along b": 0.41}, "electron_density_of_states_mass_mₑ": 0.4, "effective_density_of_conduction_states_at_300_K_per_cm3": 6.3e+18, "conduction_bottom_at": "Γ", "distance_to_the_next_conduction_band_eV": 1.64, "hole_mass_mₑ": 9.0, "hole_masses_by_direction_mₑ": {"along a": 5.5, "along c": 11, "along b": 16}, "hole_density_of_states_mass_mₑ": 19, "effective_density_of_valence_states_at_300_K_per_cm3": 2.1e+21, "valence_top_at": "near k = (0.63, 0.04, 0.46)", "distance_to_the_next_valence_band_eV": 0.0}, "ground_state": {"method": "r²SCAN", "program": "dft", "energy_above_hull_meV_per_atom": 0, "magnetic_order": "none"}, "notes_on_the_results": {"notes": ["Two bands meet at the valence top."], "on_the_method": {"known_error": "We have no test on bands as narrow as its holes', whose masses depend strongly on the functional, and whose real carriers often hop as small polarons, while in our tests the electrons' masses of 12 semiconductors were 8% off HSE06's."}}, "run_times": {"this_property": ["r²SCAN single point with band energies, 5 runs (18 atoms, 48 k-points): from 4 s (bands at 55 k-points) to 34 s (bands at 274 k-points) on 16 vCPUs, summing to 92 s.", "r²SCAN single point with band energies, 2 runs (18 atoms, 48 k-points): 5 s (bands at 1 k-point) and 7 s (bands at 27 k-points) on 4 vCPUs (AMD EPYC).", "BoltzTraP2, band interpolation and Boltzmann transport (18 atoms, 6 bands, 485 irreducible k-points): 23 s on 4 vCPUs (AMD EPYC).", "Together these used 27 vCPU-minutes."]}}